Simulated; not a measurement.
{"formula": "Fe2RhGa", "space_group": "F-43m", "property": "orbital make-up of the electronic states", "method": {"name": "r²SCAN, with Löwdin's projections of the states", "program": "our DFT code", "known_error": "In our tests on 61 crystals, our DFT code and VASP agreed within 0.05 eV on a centre and 1 point on a share nine times in ten, but another choice of orbitals often changes a share by 10 to 60% of itself, and typically moves a centre by 0.1 eV, or by 0.3 for an early metal's d and 0.7 for a metal's p."}, "notes": ["Our DFT code projects the states on free atoms' orbitals, made orthogonal by Löwdin's method, and our own script averages over energy, so counts and shares are approximate.", "A shell's centre is the mean energy of the middle 80% of its filled states, over all its element's atoms, and its marks are the means around their 10% and 90% points. Its count includes its share of the bonds, so a formally empty shell has one too.", "Energies are from the Fermi level, and states are counted down to −12 eV, or −17 for Ga 4s and Ga 4p. A shell may have gaps between its marks, so its centre is a mean and needn't be a level. Weight in a distant band can pull a mark far out, and the centre too.", "Densities of states are of both spins, and are converged to about 5%, except beside narrow peaks and in dips. Those at the Fermi level are averaged over about 0.1 eV, so beside a steep edge they take in its tail.", "The rest of the states lies in shells that aren't named, such as most elements' outer s, or in no orbital, as between the atoms. Most metals' empty p shells aren't projected on, so their neighbours' counts and shares take in part of that weight.", "The remaining notes are on the crystal's structure and ground state.", "r²SCAN puts the magnetic metals Cr, Fe and Co too low in energy beside many of their compounds, so one that has been made can seem unstable, most of all where that element is among its competing phases.", "r²SCAN can give a metal moments that are too large, or that the real one lacks, and can choose the wrong order."], "structure": {"cell": {"a": 5.888}, "sites": [["Fe", "4a", 0, 0, 0], ["Fe", "4c", 0.25, 0.25, 0.25], ["Rh", "4b", 0.5, 0.5, 0.5], ["Ga", "4d", 0.75, 0.75, 0.75]], "relaxed_in": "r²SCAN", "starting_structure": "a calculated one from the Open Quantum Materials Database"}, "values": {"filled_shells": {"Fe 3d": {"electrons_per_atom": 6.7, "centre_eV": -2.62, "lower_mark_eV": -4.7, "upper_mark_eV": -0.7}, "Rh 4d": {"electrons_per_atom": 8.4, "centre_eV": -3.14, "lower_mark_eV": -5.2, "upper_mark_eV": -1.2}, "Ga 4s": {"electrons_per_atom": 1.2, "centre_eV": -7.67, "lower_mark_eV": -9.3, "upper_mark_eV": -3.0}, "Ga 4p": {"electrons_per_atom": 2.6, "centre_eV": -3.93, "lower_mark_eV": -6.4, "upper_mark_eV": -1.2}}, "states_at_the_fermi_level_per_eV_per_atom": 0.76, "mean_states_per_eV_per_atom_in_ranges_from_the_fermi_level": {"−1.5 to 0 eV": 0.93, "−0.3 to 0 eV": 0.67, "0 to 0.3 eV": 0.68, "0 to 1.5 eV": 0.54}, "shares_at_the_fermi_level_percent": {"Fe 3d": 61, "Rh 4d": 22, "Ga 4p": 9, "Ga 4s": 1, "the rest": 8}, "states_at_the_fermi_level_per_eV_per_atom_of_its_element": {"Fe 3d": 0.92, "Rh 4d": 0.66, "Ga 4s": 0.026, "Ga 4p": 0.26}}, "ground_state": {"method": "r²SCAN", "program": "our DFT code", "energy_above_hull_meV_per_atom": 73, "magnetic_order": "ferromagnetic"}, "notes_on_the_results": {"notes": ["Within 1.5 eV of the Fermi level the density of states, per eV and atom and averaged over about 0.1 eV, is highest (2.10) at −1.45 eV. It stays above half of that from −1.68 to −1.18 eV, which reaches beyond those 1.5 eV. Within 1.5 eV of the Fermi level it is lowest (0.26) at +0.60 eV."]}, "run_times": {"this_property": ["Our DFT code, r²SCAN single point with density of states (4 atoms, 11×11×11 k-mesh, 19×19×19 k-mesh for the density of states, spin-polarised): 47 s on 4 vCPUs (AMD EPYC)."]}}